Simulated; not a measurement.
{"formula": "Ca3CuAg3", "space_group": "C2/m", "property": "Bader charges", "method": {"name": "r²SCAN, with Bader's analysis of the density", "program": "our DFT code", "known_error": "In our tests on over 100 crystals, our DFT code's and VASP's mean charges of an element differed by 0.01 e in the median, and by about 0.3 e at most, in perchlorates, where our DFT code's match a calculation with all the electrons."}, "notes": ["Sites are numbered by element in the order of the structure's list, and are given only where an element's atoms differ by 0.05 e or more.", "A Bader charge is not an oxidation state: in a salt it's usually smaller, and in an alloy it also counts how the atoms share the space.", "Our own script averages the atoms' charges, and gives any maximum of the density on a bond between two like atoms of a non-metal or metalloid to those atoms.", "Electrons between the atoms, as in an electride, count as an atom's unless the density has a maximum there."], "values": {"mean_charges_e": {"Ca": 1.36, "Cu": -0.58, "Ag": -1.17}, "charges_of_unlike_sites_e": {"Ag1": -0.81, "Ag2": -1.33, "Ag3": -1.35}, "mean_basin_volumes_Å3": {"Ca": 15.7, "Cu": 21.6, "Ag": 33.7}}, "structure": {"cell": {"a": 10.875, "b": 4.287, "c": 15.385, "beta": 108.66}, "sites": [["Ca", "4i", 0.0343, 0, 0.3899], ["Ca", "4i", 0.1047, 0, 0.9203], ["Ca", "4i", 0.2484, 0, 0.2395], ["Cu", "4i", 0.2636, 0, 0.6102], ["Ag", "4i", 0.3591, 0, 0.4607], ["Ag", "4i", 0.3904, 0, 0.9211], ["Ag", "4i", 0.462, 0, 0.7618]], "relaxed_in": "r²SCAN", "starting_structure": "a calculated one from the Alexandria database"}, "ground_state": {"method": "r²SCAN", "program": "our DFT code", "energy_above_hull_meV_per_atom": 32, "magnetic_order": "none"}, "run_times": {"this_property": ["Our DFT code, r²SCAN single point with Bader charges (14 atoms, 288 k-points): 27 s on 16 vCPUs (AMD EPYC)."]}}